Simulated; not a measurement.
{"formula": "La3Cu3Bi4", "space_group": "I-43d", "property": "point defect", "of": {"defect": "La vacancy"}, "method": {"name": "r²SCAN+rVV10 supercell at one k-point, searched from several starting structures in PBEsol, corrected for its size, and set against HSE06's band edges", "program": "VASP 6.6.1, with our DFT code for the band edges and the permittivity, and pydefect 0.10.1 for the correction", "known_error": "This sort of defect wasn't checked systematically, but donors' levels deeper than 0.1 eV were 0.4 eV from measured ones on average, and anion vacancies' 0.6 eV; formation energies were 0.5 eV off for Schottky and Frenkel pairs, nearly all in halides, and a like calculation of neutral oxygen vacancies was 0.8 eV off."}, "notes": ["Charges from +1 to −3 were calculated, in a supercell of 60 atoms whose images lie 10.0 Å apart. There, at one mean-value k-point, away from Γ, VASP relaxed 25 defect structures with PBEsol, and then, with r²SCAN+rVV10, the best at each charge that the defect held. A relaxation stops, often at its first step in the second functional, once it is predicted to gain under 4 meV more in the first or 8 meV in the second, and that gain is counted. One that runs out of steps may have up to 50 meV left. The size correction (after Kumagai and Oba) uses a static permittivity of 28, from our DFT code's perturbation theory with r²SCAN. That functional gives this crystal a direct gap of only 0.49 eV, so the permittivity is a rough one, from a coarse k-mesh that avoids the points of high symmetry.", "The remaining notes are on the crystal's structure and ground state.", "The ground state's band edges weren't searched for again with spin–orbit coupling, so its gap with that may be too wide. The ground state's two gaps alone don't show whether spin–orbit coupling has inverted the bands.", "With spin–orbit coupling a gap in r²SCAN+rVV10 is usually too narrow, unless the bands are inverted, so it needn't be nearer the real one than the gap without."], "caution": "Some of these results are doubtful; see the notes after them.", "values": {"host_band_gap_eV": 0.54, "stable_charges": [0, -1, -2, -3], "transition_levels": [{"charges": "0/-1", "above_valence_band_eV": 0.06, "below_conduction_band_eV": 0.48, "kind": "probably a shallow acceptor"}, {"charges": "-1/-2", "above_valence_band_eV": 0.17, "below_conduction_band_eV": 0.36}, {"charges": "-2/-3", "above_valence_band_eV": 0.23, "below_conduction_band_eV": 0.3}], "formation_energy_with_fermi_level_at_valence_band_top_eV": {"0": 2.54, "-1": 2.6, "-2": 2.77, "-3": 3.0}, "formation_energy_with_fermi_level_in_mid_gap_eV": 2.2, "growth_for_these_energies": {"favours_the_defect": "most", "chemical_potentials_from_elements_at_0_K_eV": {"La": -2.56}, "in_equilibrium_with": ["the phases into which the crystal would decompose, in its place", "solid LaBi₂ from our own calculations", "solid LaBi from the Materials Project"]}, "unpaired_electrons": {"0": 1, "-1": 0, "-2": 1, "-3": 0}}, "structure": {"cell": {"a": 10.024}, "sites": [["La", "12a", 0.375, 0, 0.25], ["Cu", "12b", 0.875, 0, 0.25], ["Bi", "16c", 0.0805, 0.0805, 0.0805]], "relaxed_in": "r²SCAN+rVV10", "starting_structure": "a calculated one from the Materials Project"}, "ground_state": {"method": "r²SCAN+rVV10", "program": "our DFT code", "energy_above_hull_meV_per_atom": 8, "magnetic_order": "none"}, "notes_on_the_results": {"notes": ["Aligned by the mean electrostatic potential, HSE06's valence-band top lies 0.10 eV below r²SCAN+rVV10's, and its conduction-band bottom level with r²SCAN+rVV10's, whose gap is 0.43 eV with the supercell's settings. These values leave out spin–orbit coupling, which narrows the ground state's gap by 0.21 eV. Unless it is said below, a deep level stays put while those edges move, so its depth changes by that edge's shift.", "At a charge of 0, −1 and −2 the hole has a wide orbital made of the band's own states, so that hole's energy is counted from the valence-band top, and moves with it from r²SCAN to HSE06.", "At a charge of −3, its 4 nearest Cu (at first 3.07 Å away) move about 0.1 Å inwards, and its 8 nearest Bi (at first 3.44 to 3.50 Å away) move about 0.05 Å inwards. At a charge of −2, with one unpaired electron and 30% of the atoms' spin on five Bi, its 4 nearest Cu (at first 3.07 Å away) move about 0.1 Å inwards, and its 8 nearest Bi (at first 3.44 to 3.50 Å away) move about 0.05 Å inwards. At a charge of −1, its 4 nearest Cu (at first 3.07 Å away) move about 0.1 Å inwards, and its 8 nearest Bi (at first 3.44 to 3.50 Å away) move about 0.05 Å inwards. At a charge of 0, with one unpaired electron and 31% of the atoms' spin on five Bi, its 4 nearest Cu (at first 3.07 Å away) move about 0.05 Å inwards, and its 8 nearest Bi (at first 3.44 to 3.50 Å away) move about 0.05 Å inwards.", "These energies put the crystal 8 meV per atom above its competing phases of other formulas, which is within the functional's error, so it is taken as level with them, which narrows the chemical potentials' range or fixes them.", "The following capture's numbers are only for information, and aren't settled, since a carrier has a wide orbital, which so small a cell confines. At a charge of −2 the defect can capture an electron from the conduction-band bottom, which frees 0.30 eV. The atoms then move, by 1.8 amu^½ Å in mass-weighted distance, and give 0.05 eV to phonons, so the emission peaks at 0.25 eV. They relax too little within the cell for the phonons' energy to be told from noise, but by a classical estimate the band is 0.12 eV wide at half its height at 300 K. As it came, that energy is 11 meV, for a Huang–Rhys factor of 4.5, which is only for information. The two states' parabolas cross 0.33 eV up, which is the classical barrier to capture without light. Any error in HSE06's gap passes into these energies.", "At a charge of −1 or above, the vacancy's holes can bond the anions around it in many ways. So further starting structures brought those anions together, or moved one towards the empty site. The most promising new structures, if any, were also relaxed in r²SCAN+rVV10, and count where it finds them clearly lower. A still lower one isn't ruled out. Much of the conduction-band bottom lies on La, whose 4f levels r²SCAN+rVV10 misplaces, so the defect's levels are less sure than usual.", "These further numbers aren't settled. A state at a charge of +1 isn't counted, since a carrier is too loosely held for this method to be trusted on its energy. If it is counted, then by r²SCAN+rVV10's own states, at +1, 0, −1, −2 and −3, (+1/0) lies 0.01 eV above the valence-band top. A carrier in a wide orbital is counted from its band edge there, and moves with it from r²SCAN to HSE06. The energy of so spread a hole depends on the cell. At its one k-point, the perfect crystal's highest filled level lies 0.14 eV below the valence-band top.", "The level (0/−1) is probably shallow, since nearly all of its depth is the correction for the cell's size. The charges −1 and −2 are stable by 0.05 eV at most, which is within this method's error, so they may not all be stable.", "The remaining notes are on the crystal's structure and ground state.", "In r²SCAN+rVV10, a gap as narrow as this crystal's is often half the real one, or less."]}, "run_times": {"this_property": ["Our DFT code, r²SCAN single point, 2 runs (20 atoms): 20 s (3×3×3 k-mesh) and 39 s (5×5×5 k-mesh) on 4 vCPUs (AMD EPYC).", "Our DFT code, r²SCAN single point with band energies (20 atoms, 4×4×4 k-mesh, bands at 20 k-points): 22 s on 16 vCPUs (AMD EPYC).", "Our DFT code, r²SCAN single point with band energies, 2 runs (20 atoms): 52 s (4×4×4 k-mesh, bands at 9 k-points) and 57 s (32 k-points, bands at 4 k-points) on 4 vCPUs.", "Our DFT code, HSE06 single point with band energies (20 atoms, 3×3×3 k-mesh, bands at 1 k-point): 3.3 min on 16 vCPUs (AMD EPYC).", "Our DFT code, r²SCAN DFPT permittivity and Born charges with their ground state (20 atoms, 3×3×3 k-mesh): 76 s on one H100 GPU.", "Our DFT code, r²SCAN DFPT Γ-point phonons with their ground state (20 atoms, 3×3×3 k-mesh): 2.3 min on one H100 GPU.", "pydefect, finite-size charge corrections, 29 runs: 2 to 3 s each on 4 vCPUs, summing to 80 s.", "Its runs, timed or not, include those on the perfect crystal, and any on an element, but not those behind its hull of competing phases."]}}